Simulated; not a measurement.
{"formula": "YMgTiS4", "space_group": "Imma", "property": "effective masses", "method": {"name": "r²SCAN without spin–orbit coupling or phonons, as the bare bands' conductivity masses, averaged over each edge's carriers at 300 K", "program": "The DFT code and BoltzTraP2 26.3.1", "known_error": "We have no test on magnets or on bands as narrow as its holes', whose masses depend strongly on the functional, and whose real carriers often hop as small polarons."}, "notes": ["A carrier's mass is the harmonic mean over directions.", "The distance to the next band is the least at one k-point, among the states within 0.1 eV of the edge.", "The moments are held in their order, which a real crystal may have lost at 300 K. Another order, even of nearly the same energy, can halve or double a heavy mass.", "Coordinates of k are in the reciprocal axes of the conventional cell.", "The remaining notes are on the crystal's structure and ground state.", "r²SCAN can choose the wrong magnetic order, or give one to a crystal that really has none."], "caution": "Some of these results are doubtful; see the notes after them.", "structure": {"cell": {"a": 7.489, "b": 7.736, "c": 10.759}, "sites": [["Y", "4a", 0, 0, 0], ["Mg", "4e", 0, 0.25, 0.6274], ["Ti", "4c", 0.25, 0.25, 0.25], ["S", "8h", 0, 0.0245, 0.2524], ["S", "8i", 0.2495, 0.25, 0.0173]], "relaxed_in": "r²SCAN", "starting_structure": "a calculated one from the Materials Project"}, "values": {"electron_mass_mₑ": 0.79, "electron_masses_by_direction_mₑ": {"along c": 0.7, "along b": 0.83, "along a": 0.88}, "electron_density_of_states_mass_mₑ": 0.74, "effective_density_of_conduction_states_at_300_K_per_cm3": 1.6e+19, "conduction_bottom_at": "Γ", "distance_to_the_next_conduction_band_of_its_spin_eV": 0.09, "hole_mass_mₑ": 4.2, "hole_masses_by_direction_mₑ": {"along a": 2.8, "along b": 4.6, "along c": 7.3}, "hole_density_of_states_mass_mₑ": 5.7, "effective_density_of_valence_states_at_300_K_per_cm3": 3.4e+20, "valence_top_at": "near k = (0.48, 0.42, 0.52)", "distance_to_the_next_valence_band_of_its_spin_eV": 1.62}, "ground_state": {"method": "r²SCAN", "program": "dft", "energy_above_hull_meV_per_atom": 69, "magnetic_order": "antiferromagnetic"}, "notes_on_the_results": {"notes": ["The gap of these bands, 0.18 eV, is well under HSE06's, 1.72, but HSE06 can overstate the gaps of such compounds, so either may be the nearer.", "The real crystal may be a metal, without these band edges.", "The remaining notes are on the crystal's structure and ground state.", "Calculated moments can open a gap as narrow as this crystal's in one that is really a metal, as r²SCAN's do in TaSe₂, though a real gap may also be wider."]}, "run_times": {"this_property": ["r²SCAN single point with band energies, 6 runs (14 atoms, 5×5×5 k-mesh, spin-polarised): from 10 s (bands at 1 k-point) to 43 s (bands at 320 k-points) on 16 vCPUs (AMD EPYC), summing to 2.7 min.", "BoltzTraP2, band interpolation and Boltzmann transport (14 atoms, 6 bands, 486 irreducible k-points): 8 s on 4 vCPUs (AMD EPYC).", "Together these used 44 vCPU-minutes."]}}